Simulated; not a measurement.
{"formula": "Cs3Sb2Cl9", "space_group": "P321", "property": "relaxed structure and ground state", "method": {"name": "PBE", "program": "VASP 6.6.1", "in_general": "The crystal is relaxed with density functional theory in VASP, a plane-wave PAW code, using PBE, a GGA functional, with spin. DFT starts from a learned potential's guess (PET-MAD or PET-OMat) where that lies near the starting structure, and from the starting structure too where the guess goes far. A few collinear magnetic orders are tried wherever a moment survives, and the relaxation keeps the starting symmetry unless such an order lowers it. All this is at 0 K, for perfectly ordered crystals, without zero-point energy, spin–orbit coupling, a Hubbard U or long-range dispersion forces. VASP gives the energies, forces and stresses, and our own optimiser moves the atoms and the cell, with the stress corrected for the finite cutoff."}, "values": {"volume_Å3_per_atom": 36.24, "density_g_per_cm3": 3.15, "formation_energy_eV_per_atom": -1.468, "band_gap_eV": 2.44, "least_direct_gap_eV": 2.54, "magnetic_order": "none"}, "structure": {"cell": {"a": 7.858, "c": 9.488}, "sites": [["Cs", "1a", 0, 0, 0], ["Cs", "2d", "1/3", "2/3", 0.3329], ["Sb", "2d", "1/3", "2/3", 0.8197], ["Cl", "3e", 0.4734, 0, 0], ["Cl", "6g", 0.1637, 0.8046, 0.6709]], "relaxed_in": "PBE", "starting_structure": "a measured one from the Crystallography Open Database", "before_relaxation": {"space_group": "P321", "cell": {"a": 7.633, "c": 9.345}, "sites": [["Cs", "1a", 0, 0, 0], ["Cs", "2d", "1/3", "2/3", 0.3241], ["Sb", "2d", "1/3", "2/3", 0.8139], ["Cl", "3e", 0.4706, 0, 0], ["Cl", "6g", 0.1517, 0.7947, 0.6781]]}}, "measured": ["Measured at an unlisted temperature: a = 7.633 Å and c = 9.345 Å (Zeitschrift für Kristallographie 134, 142, 1971; COD 8104220). The relaxed volume is 7.6% larger. In the measured cell, the relaxed fractional coordinates put every atom within 0.11 Å of its measured place."], "notes_on_the_results": {"notes": ["Relaxed Cs₃Sb₂Cl₉: space group P321, 14 atoms in the primitive cell, 36.24 Å³ per atom, 3.15 g/cm³", "Neighbours: Cs1 has 12 Cl (3 at 3.72, 6 at 3.97 and 3 at 4.14 Å) [CsCl₁₂ cuboctahedron]. Cs2 has 12 Cl at 3.81 to 4.06 Å [CsCl₁₂ cuboctahedron]. Sb has 6 Cl (3 at 2.53 and 3 at 2.85 Å). Cl1 has 2 Sb at 2.85 Å (172° apart) and 4 Cs (1 at 3.72, 2 at 3.89 and 1 at 4.14 Å). Cl2 has 1 Sb at 2.53 Å and 4 Cs at 3.81 to 4.06 Å.", "DFT ends in this structure both from the starting structure and from a learned potential's guess.", "Formation energy: −1.468 eV per atom, from bcc Cs (space group Im-3m), rhombohedral Sb (space group R-3m) and Cl₂ molecules.", "Magnetism: no moments survive from a start with parallel spins.", "Band gap (PBE): 2.44 eV, indirect, from Γ to A. The least direct gap is 2.54 eV, at Γ."]}, "run_times": {"this_calculation": ["VASP, PBE single point, 2 runs (14 atoms, 18 k-points, spin-polarised, light settings): 63 to 78 s each on 16 vCPUs.", "The learned potential PET-OMat, finite-difference Hessian to precondition DFT's relaxation, 3 runs (14 atoms): 10 to 13 s each on 4 vCPUs (AMD EPYC), summing to 34 s.", "VASP, PBE relaxation, 3 runs (14 atoms): from 3.1 min (18 k-points, 4 steps) to 5.1 min (4×4×4 k-mesh, 3 steps) on 16 vCPUs, summing to 12 min.", "VASP, PBE single point with band energies (14 atoms, 18 k-points, bands at 64 k-points): 4.9 min on 16 vCPUs (AMD EPYC).", "Together these used 5.1 vCPU-hours."]}}